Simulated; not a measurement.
{"formula": "Ni3GaGe3", "space_group": "R-3", "property": "Bader charges", "method": {"name": "r²SCAN, with Bader's analysis of the density", "program": "our DFT code", "known_error": "In our tests on over 100 crystals, our DFT code's and VASP's mean charges of an element differed by 0.01 e in the median, and by about 0.3 e at most, in perchlorates, where our DFT code's match a calculation with all the electrons."}, "notes": ["A Bader charge is not an oxidation state: in a salt it's usually smaller, and in an alloy it also counts how the atoms share the space.", "Our own script averages the atoms' charges, and gives any maximum of the density on a bond between two like atoms of a non-metal or metalloid to those atoms.", "Electrons between the atoms, as in an electride, count as an atom's unless the density has a maximum there."], "values": {"mean_charges_e": {"Ni": -0.26, "Ga": 0.42, "Ge": 0.12}, "mean_basin_volumes_Å3": {"Ni": 12.7, "Ga": 13.4, "Ge": 16.5}}, "structure": {"cell": {"a": 7.067, "c": 14.011}, "sites": [["Ni", "18f", 0.0028, 0.3417, 0.4489], ["Ga", "6c", 0, 0, 0.1676], ["Ge", "18f", 0.0099, 0.3065, 0.6149]], "relaxed_in": "r²SCAN", "starting_structure": "a calculated one from the Alexandria database"}, "ground_state": {"method": "r²SCAN", "program": "our DFT code", "energy_above_hull_meV_per_atom": 110, "magnetic_order": "none"}, "run_times": {"this_property": ["Our DFT code, r²SCAN single point with Bader charges (14 atoms, 484 k-points): 36 s on 16 vCPUs (Intel Xeon)."]}}